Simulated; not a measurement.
{"formula": "Mg2ZnP2", "space_group": "P3m1", "property": "point defect", "of": {"defect": "Co on Mg's site", "site": ["Mg", "1a", 0, 0, 0]}, "method": {"name": "r²SCAN supercell at one k-point, searched from several starting structures in PBEsol, corrected for its size, and set against HSE06's band edges", "program": "VASP 6.6.1, with our DFT code for the band edges and the permittivity, and pydefect 0.10.1 for the correction", "known_error": "Twenty-nine levels of Ti to Cu, nearly all in tetrahedral semiconductors, were 0.2 eV from measured ones on average, but both in gaps of over 3.5 eV were 0.8 too high; formation energies were 0.5 eV off for Schottky and Frenkel pairs, nearly all in halides, and a like calculation of neutral oxygen vacancies was 0.8 eV off."}, "notes": ["The remaining notes are on the crystal's structure and ground state.", "The gap in r²SCAN is typically 20 to 30% too narrow, by our tests."], "caution": "Some of these results are doubtful; see the notes after them.", "values": {"host_band_gap_eV": 1.65, "stable_charges": [2, 0, -1], "further_charges_may_be_stable": true, "transition_levels": [{"charges": "+2/0", "above_valence_band_eV": 0.11, "below_conduction_band_eV": 1.54}, {"charges": "0/-1", "above_valence_band_eV": 1.12, "below_conduction_band_eV": 0.53}], "formation_energy_with_fermi_level_at_valence_band_top_eV": {"+3": 1.01, "+2": 0.84, "+1": 0.96, "0": 1.07, "-1": 2.19, "-2": 4.18}, "formation_energy_with_fermi_level_in_mid_gap_eV": 1.07, "growth_for_these_energies": {"favours_the_defect": "most", "chemical_potentials_from_elements_at_0_K_eV": {"Co": -0.44, "Mg": -0.99}, "in_equilibrium_with": ["the phases into which the crystal would decompose, in its place", "solid Mg₃P₂ from the Materials Project", "solid CoP from the Materials Project", "solid MgCo₆P₄ from the Materials Project"]}, "unpaired_electrons": {"+2": 1, "0": 3, "-1": 2}, "capture_of_a_carrier": {"charge_before": -1, "captures": "hole", "zero_phonon_line_eV": 1.12, "relaxation_energy_eV": 0.41, "mean_phonon_energy_meV": 27, "huang_rhys_factor": 15.2, "classical_barrier_to_nonradiative_capture_eV": 0.31, "emission_peak_if_radiative_eV": 0.71, "emission_width_at_300_K_eV": 0.36}}, "structure": {"cell": {"a": 4.015, "c": 6.551}, "sites": [["Mg", "1a", 0, 0, 0], ["Mg", "1b", "1/3", "2/3", 0.3596], ["Zn", "1c", "2/3", "1/3", 0.7272], ["P", "1a", 0, 0, 0.6099], ["P", "1c", "2/3", "1/3", 0.1335]], "relaxed_in": "r²SCAN", "starting_structure": "a calculated one from the Materials Project"}, "ground_state": {"method": "r²SCAN", "program": "our DFT code", "energy_above_hull_meV_per_atom": 15, "magnetic_order": "none"}, "notes_on_the_results": {"notes": ["Charges from +3 to −3 were calculated, in a supercell of 50 atoms whose images lie 9.6 Å apart. There, at one mean-value k-point, away from Γ, VASP relaxed 39 defect structures with PBEsol, and then, with r²SCAN, the best at each charge that the defect held. A relaxation stops, often at its first step in the second functional, once it is predicted to gain under 4 meV more in the first or 8 meV in the second, and that gain is counted. One that runs out of steps may have up to 50 meV left. The size correction (after Kumagai and Oba) uses a static permittivity of 22 to 26 by axis. Of two sites it is on the one that is lowest at a charge of +1, by 1.14 eV in PBEsol. Its other charges were started only there, and on another site its levels may differ.", "Aligned by the mean electrostatic potential, HSE06's valence-band top lies 0.27 eV below r²SCAN's, and its conduction-band bottom 0.02 eV above r²SCAN's, whose gap is 1.36 eV with the supercell's settings. Unless it is said below, a deep level stays put while those edges move, so its depth changes by that edge's shift.", "The level (+2/0) takes more than one electron at once, but there the charge +1 lies 0.01 eV higher, so near that a negative U isn't shown.", "At a charge of 0, with three unpaired electrons and 87% of the atoms' spin on one Co, it has 4 P at 2.37 to 2.40 Å and 3 Zn at 2.77 to 2.82 Å, where Mg had 4 P at 2.48 to 2.56 Å and 3 Zn at 2.93 Å. At a charge of +2, with one unpaired electron and 80% of the atoms' spin on one Co, it has 4 P at 2.22 to 2.27 Å and 3 Zn at 2.80 to 2.88 Å, where Mg had 4 P at 2.48 to 2.56 Å and 3 Zn at 2.93 Å. At a charge of −1, with two unpaired electrons and 95% of the atoms' spin on one Co, it has 4 P at 2.31 to 2.51 Å and 3 Zn at 2.62 to 2.65 Å, where Mg had 4 P at 2.48 to 2.56 Å and 3 Zn at 2.93 Å, and lies 0.4 Å off the site.", "These energies put the crystal 15 meV per atom above its competing phases of other formulas, which is within the functional's error, so it is taken as level with them, which narrows the chemical potentials' range or fixes them.", "At a charge of −1 the defect can capture a hole from the valence-band top, which frees 1.12 eV. The atoms then move, by 2.2 amu^½ Å in mass-weighted distance, and give 0.41 eV to phonons, so the emission peaks at 0.71 eV. Of that relaxation, 0.13 eV is the correction for the cell's size, mostly for the ions' polarisation beyond it. The motion and its forces are only those within the cell. By the forces that set off that motion, the phonons' mean energy is 27 meV, and so the Huang–Rhys factor is 15. That makes the band 0.25 eV wide at half its height in the cold, and 0.36 eV at 300 K. The two states' parabolas cross 0.31 eV up, which is the classical barrier to capture without light. Any error in HSE06's gap passes into these energies. Stiff modes rule the phonons' mean energy, so the Huang–Rhys factor is a lower bound. This isn't the light of a transition within Co's own d or f shells, which wasn't calculated. In our tests in GaN, this method's emission peaks were 0.15 to 0.9 eV too low.", "Where Co has a partly filled d or f shell, its levels are less sure, since r²SCAN misplaces such a shell. That near the valence-band top, and at so high a charge, (+2/0) may not lie in the gap at all, given the error of the correction for the cell's size.", "With the Fermi level at the valence-band top, the formation energy is 6.51 eV at a charge of −3. By these runs that charge is never stable, and in a larger cell the defect may not keep it.", "At a charge of +3, where it isn't stable, the last carriers may be the band's own, which only so small a cell holds near the defect. The level (+2/0) lies inside r²SCAN's own valence band, and would leave the gap if it moved with that edge to HSE06's. Only the nearest neighbours are listed, so longer bonds may be left out."]}, "run_times": {"this_property": ["Our DFT code, r²SCAN single point (5 atoms, 144 k-points): 5 s on 4 vCPUs (AMD EPYC).", "Our DFT code, HSE06 single point with band energies (5 atoms, 196 k-points, bands at 3 k-points): 33 s on 16 vCPUs (AMD EPYC).", "Our DFT code, r²SCAN single point with band energies (5 atoms, 243 k-points, bands at 4 k-points): 6 s on 4 vCPUs (AMD EPYC).", "Our DFT code, r²SCAN DFPT Γ-point phonons, permittivity and Born charges with their ground state (5 atoms, 196 k-points, 600-point k-mesh for the density and further k-points of its own for the field's response): 52 s on 4 vCPUs (AMD EPYC 9R45).", "pydefect, finite-size charge corrections, 45 runs: 2 to 3 s each on 4 vCPUs (AMD EPYC), summing to 2.0 min.", "Its runs, timed or not, include those on the perfect crystal, and any on an element, but not those behind its hull of competing phases."]}}